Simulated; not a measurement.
{"formula": "TiAu8Al2", "space_group": "C2/m", "property": "relaxed structure and formation energy", "method": {"name": "r²SCAN", "program": "our DFT code", "known_error": "On alloys and other crystals with few anions or none in our tests, it missed measured formation enthalpies by 0.05 eV per atom and volumes by 1.5% on average. Its competing phases and elements may have used any of our builds. Put on one zero, their energies agreed within 0.13 meV per atom in nine of ten, but about one magnetic run in fifty ended in another state."}, "notes": ["A learned potential took the relaxation's first steps, and DFT finished it. No distortion of lower symmetry was looked for, except any that an order of spins or orbitals brings, so the crystal may be unstable against one.", "The values with spin–orbit coupling rest on a further run, with no atom moved and the spins started along c. All the others leave it out. In our tests on six compounds, our DFT code and VASP differed by 0.01 eV per atom on average in the coupling's effect on the formation energy.", "The hull is built from a list of measured and predicted phases of these elements, in the same method. Most of those were relaxed by a learned potential and then loosely by DFT, which in a few left the potential's cell as it was.", "In our tests the cohesive energies of 22 transition metals missed by 0.4 eV per atom on average, and a compound carries its elements' errors in proportion.", "The states at the Fermi level are averaged over about 0.1 eV.", "A label such as Au1 counts that element's sites, in the structure's order.", "The formation energy is relative to ω-Ti (lower in r²SCAN than its usual form), fcc Au and fcc Al.", "Our list of phases has no other structure of this formula, so none was compared.", "r²SCAN can give a metal moments that are too large, or that the real one lacks, and can choose the wrong order."], "values": {"formation_energy_eV_per_atom": -0.241, "energy_above_hull_meV_per_atom": 89, "cohesive_energy_eV_per_atom": 3.81, "band_gap_eV": 0.0, "states_at_fermi_level_per_eV_per_atom": 0.32, "unenhanced_sommerfeld_coefficient_mJ_per_K2_per_mol_of_atoms": 0.76, "density_g_per_cm3": 14.41, "volume_Å3_per_atom": 17.57, "magnetic_order": "antiferromagnetic", "kind_of_order_is_decided_in_this_method": true, "net_moment_μB_per_formula_unit": 0.0, "formation_energy_with_spin_orbit_eV_per_atom": -0.259, "band_gap_with_spin_orbit_eV": 0.0, "states_at_fermi_level_with_spin_orbit_per_eV_per_atom": 0.33, "dimensions_of_bonding": 3, "is_polar": false, "nearest_neighbours_Å": {"Au–Al": 2.52, "Ti–Au": 2.72}, "neighbours": {"Ti": "12 Au at 2.72 to 3.07 Å [cuboctahedron]", "Au1": "2 Al at 2.52 Å, 1 Ti at 2.72 Å and 8 Au at 2.83 to 3.26 Å", "Au2": "2 Al at 2.56 Å, 1 Ti at 2.74 Å and 7 Au at 2.81 to 3.07 Å", "Au3": "2 Al at 2.72 and 2.89 Å, 8 Au at 2.81 to 3.26 Å and 2 Ti at 2.90 and 3.07 Å", "Al": "8 Au at 2.52 to 2.89 Å and 1 Al at 2.97 Å"}, "lowest_mixture_of_other_formulas": [{"formula": "TiAu4Al", "space_group": "Cmmm", "share_of_atoms": 0.545, "formation_energy_eV_per_atom": -0.428, "structure_is_by_analogy": true}, {"formula": "Au4Al", "space_group": "P2_13", "share_of_atoms": 0.455, "formation_energy_eV_per_atom": -0.212, "structure_is_from": "the Materials Project"}], "energy_above_that_mixture_meV_per_atom": 89}, "structure": {"cell": {"a": 8.261, "b": 10.868, "c": 4.401, "beta": 101.91}, "sites": [["Ti", "2a", 0, 0, 0], ["Au", "4g", 0, 0.2505, 0], ["Au", "4i", 0.3375, 0, 0.0672], ["Au", "8j", 0.176, 0.1321, 0.5417], ["Al", "4h", 0, 0.3636, 0.5]], "relaxed_in": "r²SCAN", "before_relaxation": {"source": "a calculated one from the Alexandria database", "space_group": "C2/m", "cell": {"a": 8.347, "b": 10.985, "c": 4.418, "beta": 101.69}, "sites": [["Ti", "2a", 0, 0, 0], ["Au", "4g", 0, 0.25, 0], ["Au", "4i", 0.3365, 0, 0.0659], ["Au", "8j", 0.1758, 0.1318, 0.5413], ["Al", "4h", 0, 0.3646, 0.5]]}}, "run_times": {"relaxation_and_ground_state": ["The learned potential PET-MAD, first guess at the structure, which DFT may not use (11 atoms): 11 s on 4 vCPUs (AMD EPYC).", "Our DFT code, r²SCAN single point, 2 runs (11 atoms): 13 s (175 k-points, light settings) and 18 s (54 k-points, spin-polarised) on 4 vCPUs (Intel Xeon).", "Our DFT code, r²SCAN single point, 11 runs (spin-polarised): from 5 s (11 atoms, 175 k-points, light settings) to 2.0 min (44 atoms, 48 k-points, light settings) on 16 vCPUs, summing to 6.0 min.", "Our DFT code, r²SCAN relaxation, 3 runs (spin-polarised): from 17 s (11 atoms, 216 k-points, 6 steps) to 52 s (11 atoms, 480 k-points, 5 steps) on 16 vCPUs, summing to 1.8 min.", "Our DFT code, r²SCAN single point (22 atoms, 96 k-points, spin-polarised, light settings): 3.1 min on 16 vCPUs (Intel Xeon).", "Our DFT code, r²SCAN single point with band energies (22 atoms, 240 k-points, bands at 198 k-points, spin-polarised): 2.6 min on 16 vCPUs (Intel Xeon).", "Our DFT code, r²SCAN single point with density of states (22 atoms, 56 k-points, 448-point k-mesh for the density of states, spin-polarised): 73 s on 16 vCPUs (Intel Xeon).", "Our DFT code, r²SCAN+SOC single point with density of states (22 atoms, 56 k-points, 448-point k-mesh for the density of states): 1.8 min on 16 vCPUs (AMD EPYC).", "Together these used 4.5 vCPU-hours."]}}